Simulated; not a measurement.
{"formula": "AuAlS2", "space_group": "P6_3/mmc", "property": "effective masses", "method": {"name": "r²SCAN without spin–orbit coupling or phonons, as the bare bands' conductivity masses, averaged over each edge's carriers at 300 K", "program": "The DFT code and BoltzTraP2 26.3.1", "known_error": "In our tests against HSE06 with spin–orbit coupling, r²SCAN's mean masses were 8% off for the electrons of 12 semiconductors and 13% off for the holes of nine, which were mostly too light."}, "notes": ["A carrier's mass is the harmonic mean over directions.", "The distance to the next band is the least at one k-point, among the states within 0.1 eV of the edge.", "Spin–orbit coupling on its heavy atoms can change the masses markedly.", "Coordinates of k are in the reciprocal axes of the conventional cell.", "The remaining notes are on the crystal's structure and ground state.", "The gap in r²SCAN is typically 20 to 30% too narrow, by our tests."], "structure": {"cell": {"a": 3.541, "c": 14.285}, "sites": [["Au", "2c", "1/3", "2/3", 0.25], ["Al", "2a", 0, 0, 0], ["S", "4f", "1/3", "2/3", 0.089]], "relaxed_in": "r²SCAN", "starting_structure": "a calculated one, made by putting other elements into a structure from the Materials Project or the Crystallography Open Database and relaxing it with the learned potential PET-OMat"}, "values": {"electron_mass_mₑ": 0.32, "electron_masses_by_direction_mₑ": {"in the ab plane": 0.34, "along c": 0.28}, "electron_density_of_states_mass_mₑ": 0.66, "effective_density_of_conduction_states_at_300_K_per_cm3": 1.3e+19, "conduction_bottom_at": "M", "distance_to_the_next_conduction_band_eV": 0.87, "hole_mass_mₑ": 0.72, "hole_masses_by_direction_mₑ": {"in the ab plane": 0.76, "along c": 0.65}, "hole_density_of_states_mass_mₑ": 2.8, "effective_density_of_valence_states_at_300_K_per_cm3": 1.2e+20, "valence_top_at": "near k = (0.17, 0, 0)", "distance_to_the_next_valence_band_eV": 0.04}, "ground_state": {"method": "r²SCAN", "program": "dft", "energy_above_hull_meV_per_atom": 0, "magnetic_order": "none"}, "run_times": {"this_property": ["r²SCAN single point with band energies, 2 runs (8 atoms, 98 k-points): 7 s (bands at 1 k-point) and 9 s (bands at 38 k-points) on 4 vCPUs (AMD EPYC).", "r²SCAN single point with band energies, 5 runs (8 atoms, 98 k-points): from 8 s (bands at 191 k-points) to 10 s (bands at 320 k-points) on 16 vCPUs (AMD EPYC), summing to 43 s.", "BoltzTraP2, band interpolation and Boltzmann transport (8 atoms, 5 bands, 665 irreducible k-points): 33 s on 4 vCPUs (Intel Xeon).", "Together these used 15 vCPU-minutes."]}}